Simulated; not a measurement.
{"formula": "Pd2PtAg9", "space_group": "P4/mmm", "property": "optical response and colour of a metal", "method": {"name": "r²SCAN", "program": "dft", "known_error": "In our tests on 21 metals, its reflectance near 633 nm missed the measured one by 4 percentage points in the median, but by 19 to 28 in copper, TiN and AuAl₂, and in an earlier test by 38 in VN."}, "notes": ["The spectrum is that of independent particles, without local fields or spin–orbit coupling. The free electrons' damping isn't calculated, but taken as 0.1 eV. The transitions between bands are smeared by 0.1 eV, and their lifetimes, which would smooth peaks and dips, are left out.", "A reflectance is a flat surface's at normal incidence, and the colour is that of its mirror reflection in daylight. They and ε are means over polarisations. The film is free-standing and has that mean ε, and the sunlight is AM1.5G. The sphere is far smaller than the wavelength, and a value for a range is a mean over photon energy. The dip is the lowest clear local minimum from 390 to 750 nm, and its place is only rough.", "r²SCAN puts the filled d bands of Ag too high, so any transitions from them begin too low, in a true metal by some tenths of an eV.", "The lowest plasmon is taken as the first energy at which ε₁ rises through zero with an ε₂ under 2, or under 5 if that zero is sharp."], "values": {"unscreened_plasma_energy_of_free_electrons_eV": 6.95, "polarisation_of_plasmon_and_onset": "none, as they are those of the mean ε", "lowest_plasmon_eV": null, "interband_onset_eV": null, "reflectance_percent": {"450 nm": 47, "550 nm": 60, "633 nm": 66, "650 nm": 67}, "permittivity_at_633_nm": {"ε1": -10, "ε2": 12}, "dip_in_reflectance": {"wavelength_nm": 440, "reflectance_percent": 46}, "interband_ε2": {"0.5 eV": 7.4, "0.75 eV": 8.7, "1 eV": 12, "1.25 eV": 11, "1.5 eV": 15, "2 eV": 11, "3 eV": 9.5, "5 eV": 3.9}, "plasmonic_quality_−ε1/ε2_at_633_nm": 0.82, "colour_CIELAB": {"L*": 82, "a*": 1, "b*": 12, "C*": 13}, "sunlight_absorbed_by_an_opaque_piece_percent": 31, "daylight_through_a_10_nm_film_percent": 38, "width_of_hyperbolic_range_eV": 0.0, "absorption_of_a_small_sphere_in_water_um2_per_um3": {"400 to 700 nm": 26, "700 to 1350 nm": 5.3}, "mean_interband_ε2_from_800_to_2500_nm": 11}, "structure": {"cell": {"a": 4.051, "c": 12.145}, "sites": [["Pd", "2g", 0, 0, 0.3335], ["Pt", "1a", 0, 0, 0], ["Ag", "1c", 0.5, 0.5, 0], ["Ag", "2e", 0, 0.5, 0.5], ["Ag", "2h", 0.5, 0.5, 0.3335], ["Ag", "4i", 0, 0.5, 0.1668]], "relaxed_in": "r²SCAN", "starting_structure": "a calculated one from the Alexandria database"}, "ground_state": {"method": "r²SCAN", "program": "dft", "energy_above_hull_meV_per_atom": 11, "magnetic_order": "none"}, "notes_on_the_results": {"notes": ["The free electrons' plasma energy is 6.95 eV (7.0 across c and 6.9 along c). The mean ε₁ first rises through zero at 6.46 eV, but with an ε₂ of 2.8 that is too damped to count as a plasmon. With such a loss a zero counts only if its width is under a fifth of its energy, and this one's width is 5.78 eV. The mean ε has no plasmon up to 24 eV.", "Up to 8 eV, the mean ε₂ of the transitions between bands has a local peak of 15 at 1.6 eV. It is already over 1 at 0.3 eV, the lowest energy that is looked at, so no onset is given.", "The absorption of a small sphere of it in water has no strong, clear peak between 0.5 and 5 eV, but rises to 94 μm² per μm³ by 5 eV. The sphere's plasmon needs ε₁ near −3.5 and a small ε₂."]}, "run_times": {"this_property": ["r²SCAN single point with independent-particle optics (12 atoms, 288 k-points, 189 bands, k·p interpolation between the k-points): 3.4 min on 4 vCPUs (Intel Xeon)."]}}